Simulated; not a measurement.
{"material": "ErPt₂ on diamond(001)", "family": "contacts to diamond", "design": {"semiconductor": "diamond", "face": "(001)", "contact": "ErPt2", "termination": null}, "name": "ErPt₂ on diamond(001)", "semiconductor": "diamond", "semiconductor_face": "(001)", "contact": "ErPt2", "contact_structure": "relaxed from COD 1524291", "contact_space_group": "Fd-3m", "spin": "none, so any magnetic order is left out", "terminating_element": null, "segregated_element": null, "method": "Periodic cells of alternating semiconductor and contact, each with two interfaces and its own orientation of the contact, which takes the strain. The learned potential PET-MAD chose each cell's endings and arrangement. Our DFT code then relaxed all but the semiconductor's middle in r²SCAN (PAW, 480 eV). A barrier joins r²SCAN's Fermi level to the bulk's HSE06 band edges through the electrostatic potential in that middle, with spin–orbit coupling in the valence edge. It and the interface energy are means of the cell's two interfaces. The interface energy is against the bulk semiconductor and the strained contact, whose strain energy is the learned potential's, at the chemical potentials given, which are in the middle of any range that is left free, and against the pure element for any added atoms. That with no reservoir has each cell at the potentials that favour it least, of those that the two crystals allow. A relaxation has settled once its forces are under 0.12 eV/Å and the next step promises under 0.03 eV, or once they are under 0.35 eV/Å and two steps have gained under 0.03 eV.", "check_against_measurements": {"summary": "This method failed its comparison with measurements on such contacts. Against published hole barriers of 38 contacts on bare or terminated diamond, it was 0.62 eV off (root mean square), and 0.31 eV too high on average. The difference between two contacts or terminations was 0.66 eV off, which ties with the 0.67 eV of predicting none. Compounds and interface energies are unchecked. That comparison came before terminated faces were made to keep their order, and a rerun of most of those cases was no better. The calculated gap is 5.30 eV, against a measured 5.47 (as quoted by Baumann and Nemanich, Journal of Applied Physics 83, 2072, 1998). So these values are this method's, and aren't known to be a real contact's.", "properties": {}}, "known_limit": "Where our DFT code holds a lanthanide's 4f shell in the core, it uses pslibrary's PAW files with an added f projector. That projector was set by agreement with VASP, so a repeat in VASP isn't wholly independent.", "notes": ["the 4f electrons of Er are held in the core, as for a trivalent atom", "every interface is clean and at 0 K; the search lets the outer 3 to 4 Å of each crystal mix, which for a reactive metal can take up most or all of the contact, as that may be only 11 Å thick", "the search is short and can miss the lowest arrangement, and the barriers have no image lowering or band bending", "the k-mesh is shifted to leave out the zone's centre, so states at a band's very edge aren't sampled; a negative barrier means that the Fermi level lies in the band, and its size is rough", "VASP supplied the band edges' small steps from the k-mesh to the true extrema, and the spin–orbit shift", "the learned potential was given Y in place of Er"], "electron_barrier_eV": 4.13, "hole_barrier_eV": 1.17, "hse06_band_gap_eV": 5.3, "interface_energy_J_per_m2": 4.13, "interface_energy_with_no_reservoir_J_per_m2": 4.41, "values_are": "means over the cells", "cells_without_a_result": 0, "barrier_standard_error_eV": 0.09, "barrier_standard_error_is": "from these cells' scatter", "chemical_potentials_against_the_elements_eV": {"C": 0.0, "Er": -1.82, "Pt": -0.91}, "cells": [{"contact_face": "(110)", "contact_strains_percent": [-0.6, -6.3], "area_angstrom2": 38.0, "formula": "C132Er10Pt18", "electron_barrier_eV": 4.25, "hole_barrier_eV": 1.05, "interface_energy_J_per_m2": 3.73, "k_mesh": [6, 4, 1], "largest_force_eV_per_angstrom": 0.276, "relaxation_settled": true, "thickest_mixed_layer_angstrom": 0.0, "contact_atoms": 28, "contact_atoms_over_3.6_angstrom_from_the_semiconductors": 18, "structure_from_the_learned_potential": {"lattice_angstrom": [[5.035, 0.0, 0.0], [0.0, 7.553, 0.0], [0.012, -3.69, 33.623]], "species": ["Pt", "Er", "Er", "Pt", "Pt", "Pt", "Er", "Pt", "Pt", "Er", "C", "C", "C", "C", "C", "C", "C", "C", "C", "C", "C", "C", "C", "C", "C", "C", "C", "C", "C", "C", "C", "C", "C", "C", "C", "C", "C", "C", "C", "C", "C", "C", "C", "C", "C", "C", "C", "C", "C", "C", "C", "C", "C", "C", "C", "C", "C", "C", "C", "C", "C", "C", "C", "C", "C", "C", "C", "C", "C", "C", "C", "C", "C", "C", "C", "C", "C", "C", "C", "C", "C", "C", "C", "C", "C", "C", "C", "C", "C", "C", "C", "C", "C", "C", "C", "C", "C", "C", "C", "C", "C", "C", "C", "C", "C", "C", "C", "C", "C", "C", "C", "C", "C", "C", "C", "C", "C", "C", "C", "C", "C", "C", "C", "C", "C", "C", "C", "C", "C", "C", "C", "C", "C", "C", "C", "C", "C", "C", "C", "C", "C", "C", "Er", "Pt", "Pt", "Er", "Pt", "Pt", "Pt", "Er", "Er", "Pt", "Pt", "Pt", "Pt", "Er", "Er", "Pt", "Pt", "Pt"], "cartesian_positions_angstrom": [[1.128, 1.1, -13.607], [-0.01, 5.934, -13.622], [2.5, 3.936, -13.427], [3.642, 1.3, -13.301], [2.476, 6.703, -12.257], [0.082, 3.168, -12.154], [0.002, 0.152, -10.855], [3.798, 5.001, -10.674], [1.281, 4.997, -10.609], [2.54, 2.397, -10.441], [4.192, 1.262, -8.877], [0.854, 1.258, -8.877], [4.24, 3.83, -8.832], [0.8, 3.828, -8.821], [4.242, 6.246, -8.808], [0.809, 6.245, -8.799], [1.178, 7.551, -8.052], [3.858, -0.005, -8.062], [3.87, 2.521, -8.054], [1.176, 2.513, -8.054], [3.874, 5.038, -7.968], [1.164, 5.037, -7.956], [2.52, 7.545, -7.235], [2.524, 2.52, -7.221], [2.521, 5.039, -7.186], [-0.001, 7.548, -7.049], [0.004, 2.522, -7.042], [5.038, 5.038, -6.971], [2.518, 1.26, -6.298], [2.524, 3.775, -6.282], [2.523, 6.298, -6.276], [0.0, 1.259, -6.201], [5.033, 6.3, -6.175], [5.037, 3.77, -6.168], [3.765, 1.26, -5.349], [1.272, 1.262, -5.352], [3.764, 6.297, -5.332], [1.273, 6.301, -5.341], [1.272, 3.771, -5.338], [3.767, 3.772, -5.334], [1.272, 7.554, -4.454], [3.763, 2.515, -4.455], [1.273, 2.519, -4.451], [3.763, 7.552, -4.451], [1.273, 5.04, -4.454], [3.764, 5.036, -4.448], [2.518, 0.0, -3.561], [2.518, 2.518, -3.561], [2.518, 5.036, -3.561], [0.0, 0.0, -3.561], [0.0, 2.518, -3.561], [0.0, 5.036, -3.561], [2.518, 1.259, -2.67], [2.518, 3.777, -2.67], [2.518, 6.294, -2.67], [0.0, 1.259, -2.67], [0.0, 3.777, -2.67], [5.036, 6.294, -2.67], [3.777, 6.294, -1.78], [3.777, 1.259, -1.78], [3.777, 3.777, -1.78], [1.259, 6.294, -1.78], [1.259, 1.259, -1.78], [1.259, 3.777, -1.78], [3.777, 7.553, -0.89], [3.777, 2.518, -0.89], [3.777, 5.036, -0.89], [1.259, 7.553, -0.89], [1.259, 2.518, -0.89], [1.259, 5.036, -0.89], [0.0, 5.036, 0.0], [0.0, 0.0, 0.0], [0.0, 2.518, 0.0], [2.518, 5.036, 0.0], [2.518, 0.0, 0.0], [2.518, 2.518, 0.0], [0.0, 6.294, 0.89], [0.0, 1.259, 0.89], [0.0, 3.777, 0.89], [2.518, 6.294, 0.89], [2.518, 1.259, 0.89], [2.518, 3.777, 0.89], [1.259, 3.777, 1.78], [1.259, 6.294, 1.78], [1.259, 1.259, 1.78], [3.777, 3.777, 1.78], [3.777, 6.294, 1.78], [3.777, 1.259, 1.78], [1.259, 5.036, 2.67], [1.259, 7.553, 2.67], [1.259, 2.518, 2.67], [3.777, 5.036, 2.67], [3.777, 7.553, 2.67], [3.777, 2.518, 2.67], [2.518, 2.518, 3.561], [2.518, 5.036, 3.561], [2.518, 0.0, 3.561], [5.036, 2.518, 3.561], [5.036, 5.036, 3.561], [5.036, 0.0, 3.561], [5.039, 1.259, 4.446], [0.002, 3.785, 4.438], [-0.004, 6.285, 4.445], [2.517, 3.78, 4.452], [2.522, 6.291, 4.452], [2.516, 1.259, 4.457], [1.246, 1.256, 5.345], [1.244, 6.282, 5.343], [3.79, 1.254, 5.346], [3.793, 6.29, 5.341], [3.79, 3.781, 5.336], [1.247, 3.78, 5.338], [1.245, -0.011, 6.222], [3.791, 7.538, 6.226], [1.24, 2.523, 6.218], [3.795, 2.525, 6.224], [1.251, 5.035, 6.234], [3.786, 5.035, 6.236], [2.514, 2.525, 7.056], [2.517, -0.011, 7.06], [2.517, 5.034, 7.092], [-0.001, -0.011, 7.161], [0.005, 2.522, 7.16], [0.002, 5.033, 7.19], [2.516, 1.259, 7.863], [2.514, 6.298, 7.94], [2.521, 3.768, 7.943], [0.002, 1.262, 8.065], [0.003, 3.759, 8.113], [0.003, 6.298, 8.126], [3.678, 1.26, 8.827], [1.355, 1.26, 8.843], [3.695, 6.295, 8.946], [1.342, 6.296, 8.956], [3.69, 3.773, 8.949], [1.352, 3.778, 8.952], [3.32, 0.053, 9.687], [1.714, 0.056, 9.693], [3.316, 2.455, 9.704], [1.723, 2.461, 9.712], [3.366, 5.03, 9.77], [1.668, 5.033, 9.774], [0.018, 3.897, 11.337], [3.796, 1.294, 11.498], [1.28, 1.306, 11.571], [2.514, 6.145, 11.742], [2.614, 3.131, 13.049], [4.994, 7.139, 13.149], [1.134, 4.996, 14.196], [-0.008, 2.354, 14.324], [2.517, 0.357, 14.515], [3.656, 5.194, 14.509], [0.14, 6.889, 15.916], [2.418, 3.215, 15.841], [3.888, 1.364, 17.089], [0.035, 4.078, 17.204], [2.553, 6.082, 17.309], [1.37, 1.241, 17.439], [2.659, 3.279, 18.599], [4.939, 6.93, 18.673]]}, "structure_relaxed_in_r2scan": {"lattice_angstrom": [[5.035, 0.0, 0.0], [0.0, 7.553, 0.0], [-0.01, -3.596, 33.5]], "species": ["Pt", "Er", "Er", "Pt", "Pt", "Pt", "Er", "Pt", "Pt", "Er", "C", "C", "C", "C", "C", "C", "C", "C", "C", "C", "C", "C", "C", "C", "C", "C", "C", "C", "C", "C", "C", "C", "C", "C", "C", "C", "C", "C", "C", "C", "C", "C", "C", "C", "C", "C", "C", "C", "C", "C", "C", "C", "C", "C", "C", "C", "C", "C", "C", "C", "C", "C", "C", "C", "C", "C", "C", "C", "C", "C", "C", "C", "C", "C", "C", "C", "C", "C", "C", "C", "C", "C", "C", "C", "C", "C", "C", "C", "C", "C", "C", "C", "C", "C", "C", "C", "C", "C", "C", "C", "C", "C", "C", "C", "C", "C", "C", "C", "C", "C", "C", "C", "C", "C", "C", "C", "C", "C", "C", "C", "C", "C", "C", "C", "C", "C", "C", "C", "C", "C", "C", "C", "C", "C", "C", "C", "C", "C", "C", "C", "C", "C", "Er", "Pt", "Pt", "Er", "Pt", "Pt", "Pt", "Er", "Er", "Pt", "Pt", "Pt", "Pt", "Er", "Er", "Pt", "Pt", "Pt"], "cartesian_positions_angstrom": [[1.125, 1.004, -13.602], [0.01, 5.882, -13.601], [2.527, 3.88, -13.296], [3.645, 1.278, -13.232], [2.493, 6.646, -12.31], [0.17, 3.071, -12.11], [-0.016, 0.098, -10.808], [3.801, 4.907, -10.717], [1.278, 4.988, -10.608], [2.532, 2.35, -10.356], [4.192, 1.258, -8.885], [0.85, 1.254, -8.887], [4.232, 3.826, -8.843], [0.808, 3.835, -8.828], [4.236, 6.257, -8.81], [0.791, 6.247, -8.805], [1.18, 7.549, -8.053], [3.86, 0.0, -8.052], [3.862, 2.522, -8.055], [1.17, 2.522, -8.057], [3.873, 5.032, -7.975], [1.158, 5.034, -7.952], [2.519, 7.546, -7.232], [2.514, 2.518, -7.22], [2.519, 5.041, -7.189], [0.0, 7.549, -7.048], [-0.002, 2.524, -7.052], [5.03, 5.035, -6.979], [2.52, 1.253, -6.298], [2.516, 3.776, -6.285], [2.515, 6.3, -6.278], [0.0, 1.258, -6.196], [5.034, 6.3, -6.164], [5.034, 3.772, -6.169], [3.764, 1.264, -5.346], [1.272, 1.259, -5.349], [3.76, 6.302, -5.334], [1.271, 6.3, -5.332], [1.273, 3.768, -5.337], [3.76, 3.773, -5.34], [1.273, 7.555, -4.451], [3.762, 2.524, -4.451], [1.273, 2.516, -4.451], [3.763, 7.556, -4.452], [1.273, 5.032, -4.45], [3.763, 5.036, -4.449], [2.518, 0.0, -3.561], [2.518, 2.518, -3.561], [2.518, 5.036, -3.561], [0.0, 0.0, -3.561], [0.0, 2.518, -3.561], [0.0, 5.036, -3.561], [2.518, 1.259, -2.67], [2.518, 3.777, -2.67], [2.518, 6.294, -2.67], [0.0, 1.259, -2.67], [0.0, 3.777, -2.67], [5.036, 6.294, -2.67], [3.777, 6.294, -1.78], [3.777, 1.259, -1.78], [3.777, 3.777, -1.78], [1.259, 6.294, -1.78], [1.259, 1.259, -1.78], [1.259, 3.777, -1.78], [3.777, 7.553, -0.89], [3.777, 2.518, -0.89], [3.777, 5.036, -0.89], [1.259, 7.553, -0.89], [1.259, 2.518, -0.89], [1.259, 5.036, -0.89], [0.0, 5.036, 0.0], [0.0, 0.0, 0.0], [0.0, 2.518, 0.0], [2.518, 5.036, 0.0], [2.518, 0.0, 0.0], [2.518, 2.518, 0.0], [0.0, 6.294, 0.89], [0.0, 1.259, 0.89], [0.0, 3.777, 0.89], [2.518, 6.294, 0.89], [2.518, 1.259, 0.89], [2.518, 3.777, 0.89], [1.259, 3.777, 1.78], [1.259, 6.294, 1.78], [1.259, 1.259, 1.78], [3.777, 3.777, 1.78], [3.777, 6.294, 1.78], [3.777, 1.259, 1.78], [1.259, 5.036, 2.67], [1.259, 7.553, 2.67], [1.259, 2.518, 2.67], [3.777, 5.036, 2.67], [3.777, 7.553, 2.67], [3.777, 2.518, 2.67], [2.518, 2.518, 3.561], [2.518, 5.036, 3.561], [2.518, 0.0, 3.561], [5.036, 2.518, 3.561], [5.036, 5.036, 3.561], [5.036, 0.0, 3.561], [5.037, 1.259, 4.445], [0.001, 3.78, 4.445], [-0.001, 6.291, 4.446], [2.52, 3.78, 4.457], [2.517, 6.291, 4.459], [2.518, 1.258, 4.456], [1.245, 1.264, 5.339], [1.242, 6.29, 5.342], [3.793, 1.26, 5.339], [3.792, 6.289, 5.343], [3.794, 3.782, 5.342], [1.245, 3.783, 5.339], [1.244, -0.005, 6.22], [3.79, 7.546, 6.224], [1.245, 2.531, 6.222], [3.789, 2.527, 6.223], [1.243, 5.034, 6.244], [3.791, 5.034, 6.247], [2.515, 2.528, 7.057], [2.514, -0.004, 7.056], [2.517, 5.038, 7.092], [0.002, 0.002, 7.166], [0.0, 2.52, 7.164], [0.001, 5.042, 7.199], [2.511, 1.264, 7.867], [2.517, 6.302, 7.94], [2.519, 3.772, 7.944], [-0.002, 1.26, 8.076], [-0.0, 3.77, 8.11], [-0.001, 6.31, 8.123], [3.674, 1.261, 8.842], [1.352, 1.259, 8.862], [3.696, 6.297, 8.943], [1.34, 6.298, 8.94], [3.693, 3.772, 8.947], [1.346, 3.776, 8.944], [3.31, 0.047, 9.694], [1.721, 0.038, 9.7], [3.323, 2.461, 9.716], [1.71, 2.467, 9.728], [3.365, 5.039, 9.775], [1.672, 5.041, 9.775], [0.014, 3.944, 11.242], [3.794, 1.307, 11.497], [1.282, 1.385, 11.603], [2.502, 6.196, 11.698], [2.684, 3.224, 12.998], [5.007, 7.2, 13.198], [1.13, 5.021, 14.121], [0.009, 2.415, 14.18], [2.526, 0.41, 14.491], [3.646, 5.283, 14.493], [0.2, 6.89, 15.934], [2.434, 3.246, 15.745], [4.049, 1.494, 16.987], [0.134, 4.133, 17.108], [2.652, 6.114, 17.279], [1.531, 1.202, 17.405], [2.715, 3.363, 18.456], [4.951, 7.001, 18.644]]}}, {"contact_face": "(100)", "contact_strains_percent": [4.8, 4.8], "area_angstrom2": 31.7, "formula": "C93Er9Pt16", "electron_barrier_eV": 3.95, "hole_barrier_eV": 1.35, "interface_energy_J_per_m2": 4.2, "k_mesh": [6, 6, 1], "largest_force_eV_per_angstrom": 0.227, "relaxation_settled": true, "thickest_mixed_layer_angstrom": 0.0, "contact_atoms": 25, "contact_atoms_over_3.6_angstrom_from_the_semiconductors": 17, "structure_from_the_learned_potential": {"lattice_angstrom": [[2.518, 5.035, 0.0], [-5.035, 2.518, 0.0], [-2.26, 0.463, 32.7]], "species": ["Pt", "Pt", "Er", "Pt", "Pt", "Er", "C", "C", "C", "C", "C", "C", "C", "C", "C", "C", "C", "C", "C", "C", "C", "C", "C", "C", "C", "C", "C", "C", "C", "C", "C", "C", "C", "C", "C", "C", "C", "C", "C", "C", "C", "C", "C", "C", "C", "C", "C", "C", "C", "C", "C", "C", "C", "C", "C", "C", "C", "C", "C", "C", "C", "C", "C", "C", "C", "C", "C", "C", "C", "C", "C", "C", "C", "C", "C", "C", "C", "C", "C", "C", "C", "C", "C", "C", "C", "C", "C", "C", "C", "C", "C", "C", "C", "C", "C", "C", "C", "C", "C", "Er", "Pt", "Pt", "Er", "Pt", "Pt", "Er", "Pt", "Pt", "Er", "Pt", "Pt", "Er", "Pt", "Pt", "Er", "Pt", "Pt", "Er"], "cartesian_positions_angstrom": [[-0.914, 6.633, -11.985], [1.346, 5.129, -11.748], [-3.787, 3.974, -10.47], [-0.932, 4.914, -10.049], [-1.528, 2.171, -9.912], [1.72, 4.255, -8.987], [-3.799, 4.606, -7.961], [-1.215, 4.527, -7.978], [-1.254, 2.907, -7.954], [-3.83, 3.005, -7.952], [-2.514, 2.594, -7.163], [-2.516, 4.935, -7.159], [-0.003, 2.514, -7.131], [-0.047, 4.952, -7.125], [-4.934, 2.618, -7.039], [-0.014, 6.278, -6.336], [-2.495, 6.3, -6.304], [0.07, 3.769, -6.22], [-0.07, 1.285, -6.194], [-2.515, 3.77, -6.164], [-1.247, 6.29, -5.372], [1.292, 3.779, -5.35], [-1.289, 1.262, -5.35], [-1.251, 3.76, -5.318], [-3.78, 3.799, -5.308], [-3.785, 2.519, -4.452], [1.258, 5.039, -4.459], [-1.247, 5.033, -4.456], [-1.271, 2.513, -4.453], [-3.766, 5.042, -4.445], [0.0, 5.036, -3.561], [-2.518, 2.518, -3.561], [-2.518, 5.036, -3.561], [0.0, 0.0, -3.561], [0.0, 2.518, -3.561], [0.0, 6.294, -2.67], [-2.518, 3.777, -2.67], [-2.518, 6.294, -2.67], [0.0, 1.259, -2.67], [0.0, 3.777, -2.67], [1.259, 3.777, -1.78], [-1.259, 1.259, -1.78], [-1.259, 3.777, -1.78], [-1.259, 6.294, -1.78], [-3.777, 3.777, -1.78], [1.259, 5.036, -0.89], [-1.259, 2.518, -0.89], [-1.259, 5.036, -0.89], [-3.777, 2.518, -0.89], [1.259, 2.518, -0.89], [-2.518, 5.036, 0.0], [0.0, 0.0, 0.0], [0.0, 2.518, 0.0], [0.0, 5.036, 0.0], [-2.518, 2.518, 0.0], [-2.518, 6.294, 0.89], [0.0, 1.259, 0.89], [0.0, 3.777, 0.89], [-2.518, 1.259, 0.89], [-2.518, 3.777, 0.89], [-1.259, 3.777, 1.78], [-1.259, 6.294, 1.78], [-3.777, 3.777, 1.78], [1.259, 3.777, 1.78], [-1.259, 1.259, 1.78], [-1.259, 5.036, 2.67], [-3.777, 2.518, 2.67], [1.259, 2.518, 2.67], [1.259, 5.036, 2.67], [-1.259, 2.518, 2.67], [0.0, 2.518, 3.561], [0.0, 5.036, 3.561], [-2.518, 2.518, 3.561], [-2.518, 5.036, 3.561], [0.0, 0.0, 3.561], [-2.513, 3.767, 4.445], [-2.528, 6.303, 4.444], [0.006, 6.285, 4.453], [0.0, 3.779, 4.463], [0.004, 1.264, 4.461], [-1.274, 6.287, 5.298], [-3.764, 3.789, 5.316], [-1.261, 3.743, 5.346], [1.263, 3.802, 5.35], [-1.254, 1.263, 5.372], [-3.772, 2.516, 6.155], [-1.286, 4.965, 6.193], [1.276, 2.59, 6.225], [1.254, 5.056, 6.302], [-1.242, 2.498, 6.331], [-0.096, 5.111, 7.034], [0.084, 2.472, 7.119], [-2.507, 5.029, 7.13], [-4.933, 2.511, 7.152], [-2.599, 2.51, 7.156], [0.5, 1.297, 7.966], [-2.91, 3.776, 7.948], [-0.481, 6.222, 7.94], [-2.079, 6.267, 7.959], [0.796, 4.248, 8.984], [-2.156, 3.489, 9.901], [0.151, 1.584, 10.042], [-1.471, 6.264, 10.487], [-0.077, 3.833, 11.74], [-1.588, 1.572, 11.958], [-3.352, 3.99, 12.589], [1.698, 4.608, 13.593], [-0.928, 5.646, 13.619], [-0.878, 2.687, 14.542], [-2.88, 5.187, 15.424], [-3.926, 2.568, 15.428], [0.46, 5.15, 16.34], [-2.081, 3.36, 17.253], [0.338, 1.892, 17.272], [-2.047, 6.396, 18.143], [-1.602, 1.461, 19.11], [-0.128, 3.881, 19.042], [-3.278, 3.839, 20.107]]}, "structure_relaxed_in_r2scan": {"lattice_angstrom": [[2.518, 5.035, 0.0], [-5.035, 2.518, 0.0], [-2.209, 0.538, 32.359]], "species": ["Pt", "Pt", "Er", "Pt", "Pt", "Er", "C", "C", "C", "C", "C", "C", "C", "C", "C", "C", "C", "C", "C", "C", "C", "C", "C", "C", "C", "C", "C", "C", "C", "C", "C", "C", "C", "C", "C", "C", "C", "C", "C", "C", "C", "C", "C", "C", "C", "C", "C", "C", "C", "C", "C", "C", "C", "C", "C", "C", "C", "C", "C", "C", "C", "C", "C", "C", "C", "C", "C", "C", "C", "C", "C", "C", "C", "C", "C", "C", "C", "C", "C", "C", "C", "C", "C", "C", "C", "C", "C", "C", "C", "C", "C", "C", "C", "C", "C", "C", "C", "C", "C", "Er", "Pt", "Pt", "Er", "Pt", "Pt", "Er", "Pt", "Pt", "Er", "Pt", "Pt", "Er", "Pt", "Pt", "Er", "Pt", "Pt", "Er"], "cartesian_positions_angstrom": [[-1.072, 6.546, -11.753], [1.292, 5.145, -11.707], [-3.818, 3.961, -10.418], [-0.807, 4.685, -9.986], [-1.584, 2.064, -9.815], [1.977, 4.156, -9.12], [-3.788, 4.643, -7.972], [-1.209, 4.528, -7.94], [-1.246, 2.917, -7.936], [-3.83, 2.993, -7.991], [-2.529, 2.59, -7.159], [-2.519, 4.95, -7.144], [0.008, 2.51, -7.128], [-0.054, 4.954, -7.098], [-4.981, 2.613, -7.063], [-0.013, 6.283, -6.324], [-2.498, 6.307, -6.294], [0.076, 3.755, -6.214], [-0.072, 1.281, -6.203], [-2.521, 3.77, -6.168], [-1.254, 6.291, -5.378], [1.289, 3.77, -5.34], [-1.291, 1.267, -5.343], [-1.25, 3.77, -5.318], [-3.786, 3.785, -5.314], [-3.782, 2.515, -4.457], [1.257, 5.036, -4.457], [-1.25, 5.037, -4.457], [-1.267, 2.52, -4.444], [-3.77, 5.034, -4.442], [0.0, 5.036, -3.561], [-2.518, 2.518, -3.561], [-2.518, 5.036, -3.561], [0.0, 0.0, -3.561], [0.0, 2.518, -3.561], [0.0, 6.294, -2.67], [-2.518, 3.777, -2.67], [-2.518, 6.294, -2.67], [0.0, 1.259, -2.67], [0.0, 3.777, -2.67], [1.259, 3.777, -1.78], [-1.259, 1.259, -1.78], [-1.259, 3.777, -1.78], [-1.259, 6.294, -1.78], [-3.777, 3.777, -1.78], [1.259, 5.036, -0.89], [-1.259, 2.518, -0.89], [-1.259, 5.036, -0.89], [-3.777, 2.518, -0.89], [1.259, 2.518, -0.89], [-2.518, 5.036, 0.0], [0.0, 0.0, 0.0], [0.0, 2.518, 0.0], [0.0, 5.036, 0.0], [-2.518, 2.518, 0.0], [-2.518, 6.294, 0.89], [0.0, 1.259, 0.89], [0.0, 3.777, 0.89], [-2.518, 1.259, 0.89], [-2.518, 3.777, 0.89], [-1.259, 3.777, 1.78], [-1.259, 6.294, 1.78], [-3.777, 3.777, 1.78], [1.259, 3.777, 1.78], [-1.259, 1.259, 1.78], [-1.259, 5.036, 2.67], [-3.777, 2.518, 2.67], [1.259, 2.518, 2.67], [1.259, 5.036, 2.67], [-1.259, 2.518, 2.67], [0.0, 2.518, 3.561], [0.0, 5.036, 3.561], [-2.518, 2.518, 3.561], [-2.518, 5.036, 3.561], [0.0, 0.0, 3.561], [-2.516, 3.768, 4.444], [-2.517, 6.302, 4.444], [0.004, 6.289, 4.457], [-0.006, 3.775, 4.457], [-0.003, 1.267, 4.459], [-1.266, 6.285, 5.314], [-3.767, 3.788, 5.315], [-1.268, 3.746, 5.348], [1.262, 3.802, 5.338], [-1.257, 1.261, 5.381], [-3.773, 2.518, 6.166], [-1.283, 4.965, 6.208], [1.278, 2.592, 6.217], [1.249, 5.049, 6.294], [-1.25, 2.502, 6.326], [-0.093, 5.092, 7.062], [0.079, 2.462, 7.102], [-2.514, 5.041, 7.131], [-4.948, 2.512, 7.149], [-2.594, 2.503, 7.162], [0.502, 1.305, 7.942], [-2.919, 3.788, 7.944], [-0.471, 6.237, 7.991], [-2.121, 6.276, 7.977], [0.871, 4.442, 9.101], [-2.094, 3.501, 9.844], [0.295, 1.678, 9.991], [-1.417, 6.276, 10.414], [-0.082, 3.879, 11.662], [-1.504, 1.55, 11.835], [-3.224, 3.968, 12.521], [1.567, 4.621, 13.588], [-0.987, 5.823, 13.407], [-0.676, 2.793, 14.42], [-2.812, 5.058, 15.201], [-4.058, 2.532, 15.38], [0.496, 5.387, 16.194], [-1.997, 3.224, 16.993], [0.524, 1.942, 17.214], [-2.176, 6.29, 17.929], [-1.42, 1.583, 19.024], [-0.104, 4.093, 18.702], [-3.285, 3.691, 19.848]]}}, {"contact_face": "(100)", "contact_strains_percent": [-0.6, -0.6], "area_angstrom2": 57.1, "formula": "C178Er14Pt28", "electron_barrier_eV": 4.19, "hole_barrier_eV": 1.11, "interface_energy_J_per_m2": 4.45, "rough_electron_barriers_at_the_semiconductors_upper_and_lower_faces_from_the_field_in_its_middle_eV": [4.32, 4.05], "k_mesh": [4, 4, 1], "largest_force_eV_per_angstrom": 0.322, "relaxation_settled": true, "thickest_mixed_layer_angstrom": 0.0, "contact_atoms": 42, "contact_atoms_over_3.6_angstrom_from_the_semiconductors": 28, "structure_from_the_learned_potential": {"lattice_angstrom": [[7.553, 0.0, 0.0], [0.0, 7.553, 0.0], [-3.1, 3.072, 32.16]], "species": ["Pt", "Pt", "Pt", "Pt", "Er", "Pt", "Pt", "Pt", "Er", "Pt", "Er", "C", "C", "C", "C", "C", "C", "C", "C", "C", "C", "C", "C", "C", "C", "C", "C", "C", "C", "C", "C", "C", "C", "C", "C", "C", "C", "C", "C", "C", "C", "C", "C", "C", "C", "C", "C", "C", "C", "C", "C", "C", "C", "C", "C", "C", "C", "C", "C", "C", "C", "C", "C", "C", "C", "C", "C", "C", "C", "C", "C", "C", "C", "C", "C", "C", "C", "C", "C", "C", "C", "C", "C", "C", "C", "C", "C", "C", "C", "C", "C", "C", "C", "C", "C", "C", "C", "C", "C", "C", "C", "C", "C", "C", "C", "C", "C", "C", "C", "C", "C", "C", "C", "C", "C", "C", "C", "C", "C", "C", "C", "C", "C", "C", "C", "C", "C", "C", "C", "C", "C", "C", "C", "C", "C", "C", "C", "C", "C", "C", "C", "C", "C", "C", "C", "C", "C", "C", "C", "C", "C", "C", "C", "C", "C", "C", "C", "C", "C", "C", "C", "C", "C", "C", "C", "C", "C", "C", "C", "C", "C", "C", "C", "C", "C", "C", "C", "C", "C", "C", "C", "C", "C", "C", "C", "C", "C", "C", "C", "Er", "Pt", "Er", "Pt", "Pt", "Pt", "Er", "Pt", "Pt", "Pt", "Pt", "Er", "Er", "Pt", "Pt", "Pt", "Pt", "Er", "Er", "Pt", "Pt", "Pt", "Pt", "Er", "Er", "Pt", "Pt", "Pt", "Pt", "Er", "Er"], "cartesian_positions_angstrom": [[1.017, 7.238, -11.984], [6.682, 5.266, -11.881], [2.84, 1.578, -11.935], [4.806, 3.446, -11.836], [5.159, 1.142, -10.053], [0.91, 1.533, -9.964], [4.808, 5.447, -9.86], [2.852, 7.22, -9.822], [2.533, 3.727, -9.643], [6.558, 3.455, -9.584], [0.017, 6.397, -9.453], [1.278, 5.018, -8.078], [3.848, 4.999, -8.049], [6.283, 4.927, -8.047], [6.286, 0.472, -7.95], [3.78, 2.089, -7.944], [3.74, 0.475, -7.93], [1.241, 2.039, -7.886], [6.305, 2.137, -7.889], [1.257, 0.503, -7.852], [2.527, 5.041, -7.272], [0.034, 5.032, -7.228], [5.059, 4.989, -7.186], [5.031, 0.092, -7.14], [2.529, 2.436, -7.125], [7.526, 0.103, -7.112], [5.025, 2.422, -7.098], [0.003, 2.426, -7.082], [2.516, 0.116, -7.093], [5.049, 6.314, -6.288], [2.526, 3.756, -6.289], [-0.004, 6.324, -6.279], [2.529, 6.34, -6.296], [0.014, 3.736, -6.27], [5.026, 3.729, -6.256], [5.038, 1.254, -6.12], [2.522, 1.269, -6.112], [7.546, 1.267, -6.105], [3.776, 6.3, -5.386], [6.303, 6.306, -5.381], [1.269, 3.78, -5.374], [1.267, 6.305, -5.386], [3.773, 3.761, -5.371], [6.299, 3.766, -5.374], [3.778, 1.262, -5.282], [6.296, 1.252, -5.265], [1.26, 1.262, -5.271], [3.775, 5.036, -4.474], [6.292, 5.04, -4.475], [1.262, 5.043, -4.475], [3.775, 7.545, -4.439], [1.259, 7.546, -4.433], [6.293, 7.54, -4.433], [1.26, 2.524, -4.437], [6.296, 2.526, -4.431], [3.776, 2.52, -4.433], [0.0, 0.0, -3.561], [0.0, 2.518, -3.561], [0.0, 5.036, -3.561], [2.518, 0.0, -3.561], [2.518, 2.518, -3.561], [2.518, 5.036, -3.561], [5.036, 0.0, -3.561], [5.036, 2.518, -3.561], [5.036, 5.036, -3.561], [0.0, 1.259, -2.67], [0.0, 3.777, -2.67], [0.0, 6.294, -2.67], [2.518, 1.259, -2.67], [2.518, 3.777, -2.67], [2.518, 6.294, -2.67], [5.036, 1.259, -2.67], [5.036, 3.777, -2.67], [5.036, 6.294, -2.67], [1.259, 6.294, -1.78], [1.259, 1.259, -1.78], [1.259, 3.777, -1.78], [3.777, 6.294, -1.78], [3.777, 1.259, -1.78], [3.777, 3.777, -1.78], [6.294, 6.294, -1.78], [6.294, 1.259, -1.78], [6.294, 3.777, -1.78], [1.259, 7.553, -0.89], [1.259, 2.518, -0.89], [1.259, 5.036, -0.89], [3.777, 7.553, -0.89], [3.777, 2.518, -0.89], [3.777, 5.036, -0.89], [6.294, 7.553, -0.89], [6.294, 2.518, -0.89], [6.294, 5.036, -0.89], [2.518, 5.036, 0.0], [2.518, 0.0, 0.0], [2.518, 2.518, 0.0], [5.036, 5.036, 0.0], [5.036, 0.0, 0.0], [5.036, 2.518, 0.0], [7.553, 5.036, 0.0], [7.553, 0.0, 0.0], [7.553, 2.518, 0.0], [2.518, 6.294, 0.89], [2.518, 1.259, 0.89], [2.518, 3.777, 0.89], [5.036, 6.294, 0.89], [5.036, 1.259, 0.89], [5.036, 3.777, 0.89], [7.553, 6.294, 0.89], [7.553, 1.259, 0.89], [7.553, 3.777, 0.89], [3.777, 3.777, 1.78], [3.777, 6.294, 1.78], [3.777, 1.259, 1.78], [6.294, 3.777, 1.78], [6.294, 6.294, 1.78], [6.294, 1.259, 1.78], [1.259, 3.777, 1.78], [1.259, 6.294, 1.78], [1.259, 1.259, 1.78], [3.777, 5.036, 2.67], [3.777, 7.553, 2.67], [3.777, 2.518, 2.67], [6.294, 5.036, 2.67], [6.294, 7.553, 2.67], [6.294, 2.518, 2.67], [1.259, 5.036, 2.67], [1.259, 7.553, 2.67], [1.259, 2.518, 2.67], [5.036, 2.518, 3.561], [5.036, 5.036, 3.561], [5.036, 0.0, 3.561], [7.553, 2.518, 3.561], [7.553, 5.036, 3.561], [7.553, 0.0, 3.561], [2.518, 2.518, 3.561], [2.518, 5.036, 3.561], [2.518, 0.0, 3.561], [5.043, 3.787, 4.434], [7.562, 3.786, 4.435], [5.035, 1.248, 4.429], [0.01, 1.252, 4.437], [2.513, 1.244, 4.444], [2.51, 3.789, 4.445], [5.032, 6.289, 4.47], [7.559, 6.294, 4.471], [2.517, 6.298, 4.477], [6.308, 3.781, 5.307], [6.303, 1.252, 5.299], [3.784, 3.793, 5.303], [3.775, 1.251, 5.317], [1.245, 3.792, 5.346], [6.302, 6.298, 5.359], [1.247, 1.241, 5.345], [3.777, 6.297, 5.373], [1.253, 6.293, 5.401], [3.781, 2.526, 6.15], [6.303, 2.512, 6.149], [1.245, 2.515, 6.17], [6.304, 5.0, 6.224], [6.303, 0.046, 6.23], [3.801, 5.013, 6.246], [3.786, 0.022, 6.254], [1.236, 7.529, 6.319], [1.247, 5.058, 6.329], [2.509, 2.519, 6.986], [5.047, 2.518, 6.985], [7.544, 2.522, 7.023], [5.08, 4.995, 7.114], [5.062, 0.041, 7.119], [2.525, 7.562, 7.209], [2.546, 5.02, 7.208], [7.478, 0.012, 7.242], [7.48, 5.02, 7.241], [5.268, 6.288, 7.926], [5.045, 1.358, 7.969], [2.522, 3.678, 7.982], [2.499, 1.365, 7.991], [5.062, 3.676, 7.991], [7.529, 1.355, 8.023], [2.82, 6.28, 8.029], [7.539, 3.685, 8.036], [7.043, 6.3, 8.14], [3.77, 1.754, 8.72], [3.774, 3.291, 8.734], [1.252, 1.696, 8.823], [6.265, 1.701, 8.823], [1.286, 3.358, 8.827], [4.02, 6.287, 8.84], [6.296, 3.326, 8.861], [2.496, 7.474, 10.174], [7.496, 6.39, 10.24], [5.16, 4.954, 10.477], [1.711, 4.51, 10.654], [5.519, 0.664, 10.671], [3.652, 2.582, 10.723], [0.132, 2.305, 10.92], [7.249, 4.704, 12.573], [1.619, 6.468, 12.685], [3.638, 0.718, 12.708], [5.379, 2.701, 12.736], [6.381, 7.377, 13.286], [2.634, 3.691, 13.336], [5.46, 4.594, 14.58], [1.728, 0.867, 14.571], [3.509, 6.446, 14.655], [7.419, 2.758, 14.448], [4.517, 1.766, 15.482], [0.731, 5.556, 15.478], [3.628, 4.57, 16.542], [7.309, 0.878, 16.385], [5.499, 6.469, 16.464], [1.631, 2.79, 16.462], [6.418, 3.663, 17.46], [2.598, 7.462, 17.456], [1.722, 4.625, 18.423], [5.444, 0.827, 18.323], [7.421, 6.566, 18.342], [3.502, 2.642, 18.368], [0.691, 1.75, 19.69], [4.526, 5.63, 19.604]]}, "structure_relaxed_in_r2scan": {"lattice_angstrom": [[7.553, 0.0, 0.0], [0.0, 7.553, 0.0], [-3.085, 3.087, 32.013]], "species": ["Pt", "Pt", "Pt", "Pt", "Er", "Pt", "Pt", "Pt", "Er", "Pt", "Er", "C", "C", "C", "C", "C", "C", "C", "C", "C", "C", "C", "C", "C", "C", "C", "C", "C", "C", "C", "C", "C", "C", "C", "C", "C", "C", "C", "C", "C", "C", "C", "C", "C", "C", "C", "C", "C", "C", "C", "C", "C", "C", "C", "C", "C", "C", "C", "C", "C", "C", "C", "C", "C", "C", "C", "C", "C", "C", "C", "C", "C", "C", "C", "C", "C", "C", "C", "C", "C", "C", "C", "C", "C", "C", "C", "C", "C", "C", "C", "C", "C", "C", "C", "C", "C", "C", "C", "C", "C", "C", "C", "C", "C", "C", "C", "C", "C", "C", "C", "C", "C", "C", "C", "C", "C", "C", "C", "C", "C", "C", "C", "C", "C", "C", "C", "C", "C", "C", "C", "C", "C", "C", "C", "C", "C", "C", "C", "C", "C", "C", "C", "C", "C", "C", "C", "C", "C", "C", "C", "C", "C", "C", "C", "C", "C", "C", "C", "C", "C", "C", "C", "C", "C", "C", "C", "C", "C", "C", "C", "C", "C", "C", "C", "C", "C", "C", "C", "C", "C", "C", "C", "C", "C", "C", "C", "C", "C", "C", "Er", "Pt", "Er", "Pt", "Pt", "Pt", "Er", "Pt", "Pt", "Pt", "Pt", "Er", "Er", "Pt", "Pt", "Pt", "Pt", "Er", "Er", "Pt", "Pt", "Pt", "Pt", "Er", "Er", "Pt", "Pt", "Pt", "Pt", "Er", "Er"], "cartesian_positions_angstrom": [[1.009, 7.208, -11.973], [6.686, 5.241, -11.819], [2.804, 1.587, -11.945], [4.749, 3.48, -11.758], [5.092, 1.223, -9.924], [0.874, 1.568, -9.983], [4.757, 5.459, -9.833], [2.826, 7.252, -9.833], [2.556, 3.666, -9.593], [6.586, 3.513, -9.582], [0.013, 6.418, -9.446], [1.285, 5.032, -8.084], [3.839, 5.024, -8.041], [6.29, 4.936, -8.046], [6.285, 0.442, -7.971], [3.781, 2.101, -7.976], [3.732, 0.434, -7.94], [1.229, 2.024, -7.887], [6.308, 2.163, -7.901], [1.262, 0.496, -7.867], [2.535, 5.053, -7.252], [0.027, 5.04, -7.224], [5.051, 4.988, -7.183], [5.024, 0.081, -7.148], [2.525, 2.43, -7.129], [7.529, 0.107, -7.11], [5.033, 2.426, -7.108], [-0.0, 2.424, -7.083], [2.517, 0.116, -7.087], [5.043, 6.31, -6.299], [2.524, 3.758, -6.303], [-0.007, 6.325, -6.289], [2.523, 6.34, -6.3], [0.008, 3.74, -6.284], [5.028, 3.732, -6.264], [5.025, 1.254, -6.141], [2.523, 1.273, -6.111], [7.543, 1.266, -6.104], [3.778, 6.298, -5.392], [6.29, 6.31, -5.38], [1.267, 3.771, -5.388], [1.261, 6.306, -5.393], [3.772, 3.762, -5.378], [6.296, 3.771, -5.376], [3.776, 1.257, -5.278], [6.285, 1.257, -5.282], [1.258, 1.263, -5.275], [3.776, 5.031, -4.48], [6.294, 5.039, -4.476], [1.261, 5.039, -4.486], [3.777, 7.54, -4.442], [1.261, 7.547, -4.442], [6.292, 7.552, -4.439], [1.26, 2.526, -4.438], [6.292, 2.527, -4.439], [3.778, 2.523, -4.438], [0.0, 0.0, -3.561], [0.0, 2.518, -3.561], [0.0, 5.036, -3.561], [2.518, 0.0, -3.561], [2.518, 2.518, -3.561], [2.518, 5.036, -3.561], [5.036, 0.0, -3.561], [5.036, 2.518, -3.561], [5.036, 5.036, -3.561], [0.0, 1.259, -2.67], [0.0, 3.777, -2.67], [0.0, 6.294, -2.67], [2.518, 1.259, -2.67], [2.518, 3.777, -2.67], [2.518, 6.294, -2.67], [5.036, 1.259, -2.67], [5.036, 3.777, -2.67], [5.036, 6.294, -2.67], [1.259, 6.294, -1.78], [1.259, 1.259, -1.78], [1.259, 3.777, -1.78], [3.777, 6.294, -1.78], [3.777, 1.259, -1.78], [3.777, 3.777, -1.78], [6.294, 6.294, -1.78], [6.294, 1.259, -1.78], [6.294, 3.777, -1.78], [1.259, 7.553, -0.89], [1.259, 2.518, -0.89], [1.259, 5.036, -0.89], [3.777, 7.553, -0.89], [3.777, 2.518, -0.89], [3.777, 5.036, -0.89], [6.294, 7.553, -0.89], [6.294, 2.518, -0.89], [6.294, 5.036, -0.89], [2.518, 5.036, 0.0], [2.518, 0.0, 0.0], [2.518, 2.518, 0.0], [5.036, 5.036, 0.0], [5.036, 0.0, 0.0], [5.036, 2.518, 0.0], [7.553, 5.036, 0.0], [7.553, 0.0, 0.0], [7.553, 2.518, 0.0], [2.518, 6.294, 0.89], [2.518, 1.259, 0.89], [2.518, 3.777, 0.89], [5.036, 6.294, 0.89], [5.036, 1.259, 0.89], [5.036, 3.777, 0.89], [7.553, 6.294, 0.89], [7.553, 1.259, 0.89], [7.553, 3.777, 0.89], [3.777, 3.777, 1.78], [3.777, 6.294, 1.78], [3.777, 1.259, 1.78], [6.294, 3.777, 1.78], [6.294, 6.294, 1.78], [6.294, 1.259, 1.78], [1.259, 3.777, 1.78], [1.259, 6.294, 1.78], [1.259, 1.259, 1.78], [3.777, 5.036, 2.67], [3.777, 7.553, 2.67], [3.777, 2.518, 2.67], [6.294, 5.036, 2.67], [6.294, 7.553, 2.67], [6.294, 2.518, 2.67], [1.259, 5.036, 2.67], [1.259, 7.553, 2.67], [1.259, 2.518, 2.67], [5.036, 2.518, 3.561], [5.036, 5.036, 3.561], [5.036, 0.0, 3.561], [7.553, 2.518, 3.561], [7.553, 5.036, 3.561], [7.553, 0.0, 3.561], [2.518, 2.518, 3.561], [2.518, 5.036, 3.561], [2.518, 0.0, 3.561], [5.033, 3.785, 4.435], [7.563, 3.79, 4.438], [5.031, 1.25, 4.438], [0.003, 1.244, 4.442], [2.517, 1.24, 4.451], [2.514, 3.794, 4.448], [5.035, 6.296, 4.471], [7.56, 6.295, 4.474], [2.52, 6.295, 4.485], [6.307, 3.778, 5.3], [6.299, 1.256, 5.306], [3.777, 3.79, 5.318], [3.775, 1.246, 5.327], [1.251, 3.801, 5.349], [6.304, 6.292, 5.359], [1.25, 1.239, 5.348], [3.778, 6.292, 5.384], [1.254, 6.294, 5.413], [3.779, 2.521, 6.15], [6.305, 2.522, 6.148], [1.245, 2.52, 6.169], [6.305, 4.991, 6.225], [6.296, 0.038, 6.227], [3.79, 5.014, 6.26], [3.788, 0.009, 6.27], [1.24, 7.528, 6.335], [1.245, 5.059, 6.34], [2.505, 2.521, 6.983], [5.053, 2.524, 6.982], [7.544, 2.522, 7.03], [5.075, 4.992, 7.116], [5.066, 0.036, 7.129], [2.528, 7.553, 7.222], [2.551, 5.026, 7.213], [7.474, 0.008, 7.239], [7.482, 5.025, 7.254], [5.273, 6.274, 7.932], [5.039, 1.357, 7.967], [2.516, 3.682, 7.978], [2.503, 1.359, 7.981], [5.059, 3.676, 7.996], [7.522, 1.351, 8.023], [2.776, 6.268, 8.097], [7.535, 3.682, 8.037], [7.044, 6.298, 8.131], [3.772, 1.755, 8.721], [3.764, 3.277, 8.732], [1.255, 1.675, 8.837], [6.254, 1.674, 8.83], [1.283, 3.388, 8.82], [4.069, 6.323, 8.895], [6.29, 3.339, 8.88], [2.525, 7.488, 10.169], [7.478, 6.416, 10.212], [5.174, 4.94, 10.473], [1.71, 4.554, 10.617], [5.505, 0.652, 10.679], [3.628, 2.601, 10.734], [0.061, 2.375, 10.79], [7.25, 4.742, 12.519], [1.654, 6.466, 12.666], [3.653, 0.687, 12.717], [5.392, 2.685, 12.688], [6.417, 7.398, 13.229], [2.629, 3.684, 13.248], [5.493, 4.541, 14.534], [1.771, 0.856, 14.6], [3.517, 6.388, 14.626], [7.488, 2.744, 14.291], [4.525, 1.781, 15.421], [0.744, 5.536, 15.41], [3.713, 4.543, 16.535], [7.264, 0.964, 16.297], [5.561, 6.462, 16.35], [1.592, 2.87, 16.403], [6.425, 3.665, 17.375], [2.599, 7.481, 17.351], [1.791, 4.681, 18.371], [5.431, 0.766, 18.247], [7.49, 6.605, 18.206], [3.462, 2.577, 18.277], [0.707, 1.791, 19.614], [4.491, 5.635, 19.469]]}}], "notes_on_the_results": {"notes": ["the search could add or remove atoms at the chemical potentials given, as if from a reservoir, and the interface energy includes what that gained; had the two crystals been their only source, with pure elements left over, the same cells would give 4.41 J/m², or less if those elements reacted in turn"]}, "run_times": ["structure search with the learned potential PET-MAD, 4 runs (107 to 220 atoms): 667 to 1,327 s each on 16 vCPUs (AMD EPYC).", "r²SCAN relaxation in our DFT code, 3 runs (118 to 220 atoms): 198 to 739 s each on 16 vCPUs (AMD EPYC, Intel Xeon).", "r²SCAN single point in our DFT code (160 atoms): 750 s on 16 vCPUs (Intel Xeon).", "r²SCAN single point in our DFT code, 2 runs (118 to 220 atoms): 167 to 217 s each on 16 vCPUs (AMD EPYC, Intel Xeon)."]}